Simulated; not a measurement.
{"series": "Co(CO)* → Co* + CO* on CoSi(100)", "what_changes": "the layer that covers the face", "about": "These values are gathered from the members' own records, and the series may have further members that aren't given here. A pair of members is compared in the methods that have both. The methods disagree on it if two put it in opposite orders, each by more than any stated margin, and it's otherwise too close to tell if one is within that margin. Signs are counted likewise. A percentage is null where the mean size is within the margin. Agreement between methods doesn't show that they're right.", "quantities": [{"quantity": "the top above the reactants, in eV", "methods_and_checks": ["Plane-wave PAW DFT. rev-vdW-DF2 made the structures and vibrations, from starts that learned potentials proposed, and r²SCAN+rVV10, optB88-vdW and RPBE are single points on those structures. optB88-vdW is close kin to rev-vdW-DF2, so their agreement shows little. RPBE has no dispersion, so it binds large fragments too weakly, to the slab and to each other. A star marks what is adsorbed. Energies are electronic, with no zero-point energy unless they say so. PET-MAD ran with D3 dispersion. A covered cell keeps its whole layer, and no barrier to getting through that is counted. Against 15 barriers of small molecules on Ru, Rh, Ir and NiAl, derived from measurements (three are those of functionals that match molecular beams, one of them RPBE), the mean absolute error was 0.41 eV (46% of the mean size) in rev-vdW-DF2, 0.50 (55%) in r²SCAN+rVV10, 0.35 (39%) in optB88-vdW and 0.16 (18%) in RPBE. On average rev-vdW-DF2 put the 7 from the gas 0.56 eV (77%) too low, the 5 splittings on the surface 0.29 eV (31%) too low and the 3 recombinations 0.28 eV (22%) too high. In rev-vdW-DF2, 29 differences between them of over 0.2 eV (0.87 on average) were 58% off, and 86% had the right sign. So rev-vdW-DF2 missed our pass mark (0.2 eV and 25%, with differences under 50% off and 85% right in sign). RPBE met it. Trends between faces are barely tested. No measured case had a halogen, a precursor or a large ligand, or was on Mo or a silicide. That check is of clean faces. Among spectators only two values were checked, water's binding among O on Ru and CO's barrier to burning among O on Rh (with 0.44 of a layer, against the measured 0.5), and the mean absolute error was 0.18 eV (20% of the mean size) in rev-vdW-DF2, 0.33 (37%) in r²SCAN+rVV10, 0.18 (21%) in optB88-vdW and 0.27 (30%) in RPBE. These are too few for a pass."], "members": [{"member": "SiCl*, 11 in the cell, or 9.4 a nm²", "note": "Its own record lists doubts. ", "rev-vdW-DF2": 1.66, "r²SCAN+rVV10": 1.51, "optB88-vdW": 1.61, "RPBE": 1.32}, {"member": "Si*, 16 in the cell, or 13.7 a nm²", "note": "Its own record lists doubts.", "rev-vdW-DF2": 1.52, "r²SCAN+rVV10": 1.77, "optB88-vdW": 1.6, "RPBE": 1.75}], "agreement": {"margin": 0.05, "all methods but RPBE": {"on_each_member's_sign": {"agree": 2, "disagree": 0}, "on_each_pair's_order": {"agree": 0, "disagree": 1}}, "all methods": {"on_each_member's_sign": {"agree": 2, "disagree": 0}, "on_each_pair's_order": {"agree": 0, "disagree": 1}}, "r²SCAN+rVV10 against rev-vdW-DF2": {"on_each_member's_sign": {"agree": 2, "disagree": 0}, "on_each_pair's_order": {"agree": 0, "disagree": 1}, "mean_difference": 0.05, "mean_absolute_difference_as_percent_of_the_mean_size": 12.6, "mean_absolute_difference_in_changes_between_members_as_percent_of_their_mean_size": 285.7}, "optB88-vdW against rev-vdW-DF2": {"on_each_member's_sign": {"agree": 2, "disagree": 0}, "on_each_pair's_order": {"agree": 0, "disagree": 0, "too_close_to_tell": 1}, "mean_difference": 0.015, "mean_absolute_difference_as_percent_of_the_mean_size": 4.1, "mean_absolute_difference_in_changes_between_members_as_percent_of_their_mean_size": 92.9}, "RPBE against rev-vdW-DF2": {"on_each_member's_sign": {"agree": 2, "disagree": 0}, "on_each_pair's_order": {"agree": 0, "disagree": 1}, "mean_difference": -0.055, "mean_absolute_difference_as_percent_of_the_mean_size": 17.9, "mean_absolute_difference_in_changes_between_members_as_percent_of_their_mean_size": 407.1}}}]}